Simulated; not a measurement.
{"property": "XPS core-level shifts at a defect", "host": "4H-SiC", "formula": "SiC", "space_group": "P6_3mc", "defect": "Al on a site of Si next to Cl on a site of C", "symbol": "Al_Si–Cl_C(-2)", "charge": -2, "series": ["Core-level shifts of Cl in 4H-SiC", "Core-level shifts of Al in 4H-SiC", "Core-level shifts of the host's atoms around a guest on a site of Si next to Cl on a site of C in 4H-SiC"], "method": "Every value is calculated by DFT, and not measured, in the plane-wave PAW program VASP 6.6.1. The cell has 160 sites, on a lattice from r²SCAN in our DFT code, with one mean-value k-point, a cutoff of 410 eV and the PAW files Al_GW, C, Cl_GW and Si_GW. The start is the lowest state of this charge in an earlier search of many sites, shapes and spins, in r²SCAN and HSE06. Its relaxation is in the meta-GGA r²SCAN, as a closed shell. That state's bonds, charges and core levels are used to choose at most three atoms, within 5.5 Å of the defect. On that structure, r²SCAN, the screened hybrid HSE06 and the GGA PBEsol give each one's binding energy as the difference of two total energies (ΔSCF), without and with a whole core hole. Its electron leaves the cell, the valence electrons relax, and the atoms and the other core electrons are held. The hole has no spin, and there is no spin–orbit coupling. Such an energy holds a constant of the PAW file, so only its shift is given, from a reference in the same supercell. Our own code aligns each cell with the perfect one by its far atoms' core levels, and takes out the potential of a charged defect's images, as Kumagai and Oba's point charges (Phys. Rev. B 89, 195205) in the crystal's calculated static permittivity. Bader charges are from critic2, with the smooth valence density summed in the whole density's basins, so they can differ from all-electron ones. The warm-ups start from neutral atoms' density, which in a charged cell draws a harmless warning from VASP's mixer (BRMIX).", "definitions": "A positive shift is to a higher binding energy. It's that between two peaks of one sample, with one Fermi level, in the limit of few defects. A defect that moves the Fermi level also moves all the peaks together, which isn't counted. A charged defect's own potential is counted, with no screening by free carriers or by a nearby defect of the other sign. The initial-state part is from the Kohn–Sham core level in the ground state, and the screening part is the rest, which is negative where the electrons screen the hole better than at the reference. The final state is the one that an SCF with a closed shell reached, and there are no satellites, widths or intensities. Few atoms lie beside a dilute defect, so a shift doesn't show that its peak could be seen. A small v is a vacancy.", "lab_check": "This method missed its lab check, whose mark was a mean miss of 25%. On 36 shifts of a host's atom with one or two known bonds changed, r²SCAN's mean miss was 0.63 eV, or 56% of the measured shifts' mean size (59% in HSE06 and 52% in PBEsol). Of the 34 that were measured at 0.3 eV or more, it gave 33 the right sign and 1 almost no shift, but it gave the smaller shift of Si–H in silicon the wrong sign. All are lines of O, C, Si, Ge or As, so no metal's line was checked, and none was measured at a lone defect in a bulk crystal. They are of the same bond at a surface, at an interface or in a film, where its strain, screening and charge differ. Our shift was too large in 13 of the 14 where our defect was charged (mostly O–H), and too small in 15 of the 22 where it was neutral. On 6 shifts between two forms of a guest, mostly in heavily doped or implanted samples, r²SCAN's mean miss was 2.55 eV (89%), with every sign right. Most of that miss is from two shifts in SiO₂ between forms of opposite charge, which it made about 2.5 times too large.", "known_error": "In our tests in r²SCAN, a cell about twice as large moved 35 shifts at 16 charged defects by a mean 0.02 eV (1.5% of their mean size) and at most 0.08, and 12 shifts at 6 neutral ones by a mean 0.04 eV (6%) and at most 0.15, at a deep defect in silicon. A cutoff of 600 eV with harder PAW files for the light elements moved 20 shifts by a mean 0.01 eV (0.7%). Like atoms' core levels in the perfect cells differ by up to 0.04 eV, and mostly by under 0.01, so a shift of under 0.1 eV means little. Searching 61 defects again, with three times the random moves, found a lower state at 7 of their 183 stable charges (4%).", "notes": ["In our tests on a few gas molecules, the frozen core of this PAW file for Al put two Al 2p shifts a mean 0.15 eV (12%) off all-electron ΔSCF's in PySCF.", "In our tests on a few gas molecules, the frozen core of this PAW file for Si made Si 2p shifts about 10% larger than all-electron ΔSCF's in PySCF with bonds to F or Cl, and about 20% with bonds to O."], "lines": [{"line": "Cl 2p", "atom": "Cl1", "which": "the defect's own Cl", "neighbours_in_r²SCAN": "3 Si at 2.15 to 2.61 Å and 1 Al at 2.23 Å", "Bader_charge_in_r²SCAN_e": -0.91, "against": "the line of Cl_C(+3) in the same crystal", "shift_eV": {"r²SCAN": -3.0, "HSE06": -3.05, "PBEsol": -2.89}, "agreement_between_methods": "The three methods agree on the sign. They span 0.16 eV, or 5% of their mean size.", "parts_in_r²SCAN_eV": {"initial_state": -3.22, "screening": 0.22}, "alignment_and_images_included_in_r²SCAN_eV": -1.59, "reference_sites_in_r²SCAN": [{"neighbours": "4 Si at 2.28 to 2.38 Å", "Bader_charge_e": -0.92}]}, {"line": "Al 2p", "atom": "Al2", "which": "the defect's own Al", "neighbours_in_r²SCAN": "3 C at 1.92 to 1.93 Å and 1 Cl at 2.23 Å", "Bader_charge_in_r²SCAN_e": 2.29, "against": "the line of Al_Si(-1) in the same crystal", "shift_eV": {"r²SCAN": 0.7, "HSE06": 0.72, "PBEsol": 0.6}, "agreement_between_methods": "The three methods agree on the sign. They span 0.12 eV, or 18% of their mean size.", "parts_in_r²SCAN_eV": {"initial_state": 0.69, "screening": 0.01}, "alignment_and_images_included_in_r²SCAN_eV": -0.17, "reference_sites_in_r²SCAN": [{"neighbours": "4 C at 1.97 to 1.98 Å", "Bader_charge_e": 2.29}]}, {"line": "Si 2p", "atom": "Si8", "which": "the Si whose bonds the defect changes most, or one of several such, which is on or near a site of its own, 2.6 Å from the nearest part of the defect", "neighbours_in_r²SCAN": "3 C at 1.85 Å and 3 Si at 2.47 to 2.49 Å", "Bader_charge_in_r²SCAN_e": 1.87, "against": "the line of Si on the same kind of site in the perfect crystal", "shift_eV": {"r²SCAN": -1.72, "HSE06": -1.78, "PBEsol": -1.57}, "shift_from_the_mean_line_of_all_its_sites_eV": {"r²SCAN": -1.7, "HSE06": -1.76, "PBEsol": -1.54}, "agreement_between_methods": "The three methods agree on the sign. They span 0.21 eV, or 12% of their mean size.", "parts_in_r²SCAN_eV": {"initial_state": -1.31, "screening": -0.41}, "alignment_and_images_included_in_r²SCAN_eV": -0.5, "reference_sites_in_r²SCAN": [{"share": 0.5, "neighbours": "4 C at 1.88 to 1.89 Å", "Bader_charge_e": 2.74, "shift_from_the_mean_eV": -0.02}, {"is_this_atom's": true, "share": 0.5, "neighbours": "4 C at 1.89 to 1.90 Å", "Bader_charge_e": 2.73, "shift_from_the_mean_eV": 0.02}]}], "structure_in_r²SCAN": {"shape": "One Cl lies on a 4-fold site of C, with 3 Si at 2.15 to 2.61 Å and 1 Al at 2.23 Å. One Al lies on a 4-fold site of Si, with 3 C at 1.92 to 1.93 Å and 1 Cl at 2.23 Å. Those two atoms are 2.23 Å apart. Of the host's other atoms, these have drawn together: Si–Si from 3.08 to 2.50 Å, Si–Si from 3.08 to 2.48 Å, Si–Si from 3.08 to 2.48 Å, Si–Si from 3.08 to 2.48 Å and Si–Si from 3.08 to 2.49 Å, and 1 more pairs. The site of C that holds Cl is of kind 1 of 2, which has 4 Si at 1.88 to 1.90 Å in the perfect crystal. The site of Si that holds Al is of kind 1 of 2, which has 4 C at 1.88 to 1.89 Å in the perfect crystal.", "largest_force_eV_per_Å": 0.02, "triplet_above_the_closed_shell_at_this_structure_and_k_point_eV": 1.01, "nearest_and_most_shifted_atoms": {"columns": "atom, x, y and z (Å from the defect's middle), Bader charge (e), and initial-state shift (eV; Al 2p, C 1s, Cl 2p and Si 2p) from its own site in the perfect crystal, or for one of the defect's own atoms from its reference", "rows": ["Cl1 -0.916 -0.525 -0.360 -0.91 -3.22", "Al2 0.916 0.525 0.360 +2.29 +0.69", "C3 2.323 -0.549 -0.379 -2.80 -1.06", "C4 0.686 2.283 -0.380 -2.80 -1.04", "C5 0.693 0.397 2.270 -2.80 -0.99", "Si6 -2.633 0.535 0.377 +2.73 +0.34", "Si7 -0.850 -2.952 0.531 +1.92 -1.17", "Si8 -0.847 -0.502 -2.974 +1.87 -1.31", "Si9 2.227 3.090 0.263 +2.74 -0.52", "Si10 3.796 0.376 0.266 +2.74 -0.52", "Si11 2.233 1.283 2.825 +2.72 -0.52", "C12 -3.963 -0.499 -0.347 -2.75 -0.21", "C13 -2.452 -3.174 -0.375 -2.80 -0.59", "Si14 0.695 2.182 -2.243 +2.74 -0.67", "Si15 2.245 -0.502 -2.241 +2.74 -0.67", "C16 -2.452 0.422 -2.880 -2.81 -0.61", "Si17 2.242 -2.278 0.273 +2.76 -0.69", "C18 -0.850 -2.352 -2.882 -2.81 -0.68", "C19 -0.850 1.310 -5.428 -2.76 -0.73"]}, "references": {"Al_Si(-1)": "One Al lies on a 4-fold site of Si, with 4 C at 1.97 to 1.98 Å. The site of Si that holds Al is of kind 2 of 2, which has 4 C at 1.89 to 1.90 Å in the perfect crystal.", "Cl_C(+3)": "One Cl lies on a 4-fold site of C, with 4 Si at 2.28 to 2.38 Å. The site of C that holds Cl is of kind 2 of 2, which has 4 Si at 1.89 Å in the perfect crystal."}, "primitive_cell_Å": ["3.0779 0.0000 0.0000", "-1.5390 2.6655 0.0000", "0.0000 0.0000 10.0772"], "supercell_matrix": [[0, 4, 0], [2, -1, -1], [-5, -2, 0]], "nearest_image_Å": 12.3}, "run_times": ["r²SCAN relaxation in VASP, with core levels and a triplet's single point, 3 runs (160 atoms): 237 to 826 s each on 16 vCPUs (AMD EPYC, Intel Xeon).", "r²SCAN relaxation of the perfect cell in VASP, with core levels and Bader charges (160 atoms): 369 s on 16 vCPUs (AMD EPYC).", "r²SCAN single point in VASP, and its Bader charges in critic2, 4 runs (160 atoms): 206 to 369 s each on 16 vCPUs (AMD EPYC, Intel Xeon).", "r²SCAN single points without a core hole and with each, in VASP, from a semilocal warm-up, 5 runs (160 atoms): 347 to 752 s each on 16 vCPUs (AMD EPYC, Intel Xeon).", "HSE06 single point without a core hole, in VASP, from a semilocal warm-up, 4 runs (160 atoms): 461 to 800 s each on 16 vCPUs (AMD EPYC, Intel Xeon).", "HSE06 single point with a core hole, in VASP, from a semilocal warm-up, 9 runs (160 atoms): 397 to 970 s each on 16 vCPUs (AMD EPYC, Intel Xeon).", "PBEsol single points without a core hole and with each, in VASP, from a semilocal warm-up, 5 runs (160 atoms): 153 to 329 s each on 16 vCPUs (AMD EPYC, Intel Xeon).", "PBEsol single point without a core hole, in VASP, from a semilocal warm-up (160 atoms): 72 s on 16 vCPUs (AMD EPYC)."]}